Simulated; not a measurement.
{"material": "Hf0.5Zr0.5O2 with La on 6.25% of the cation sites, Ti on 3.12% of the cation sites and compensating vacancies on 1.56% of the O sites, stress-free", "series": ["Hf0.5Zr0.5O2 with 2 X on cation sites, 1 Ti on cation sites and 1 anion vacancy, in a cell of 32 formula units, stress-free: the element X changes", "Hf0.5Zr0.5O2 with 2 La on cation sites, 1 X on cation sites and 1 anion vacancy, in a cell of 32 formula units, stress-free: the element X changes", "Fluorite oxides with 2 La on cation sites, 1 Ti on cation sites and 1 anion vacancy, in a cell of 32 formula units, stress-free: the host changes", "Hf0.5Zr0.5O2 with 2n La on cation sites, n Ti on cation sites and n anion vacancies, in a cell of 32 formula units, stress-free: the number n changes"], "method": "Plane-wave PAW DFT in our DFT code, with static nuclei, in a neutral periodic cell of 32 formula units, Zr15Hf14La2TiO63. Structures were searched with the learned potential PET-MAD, which also proposed the steps, and relaxed on r²SCAN+rVV10's forces at the k-point (¼, ¼, ¼). Values in r²SCAN, PBEsol and LDA are each relaxed again in that functional, on its own lattice, and HSE06's are single points on the r²SCAN+rVV10 structures. Energies, gaps and charges are taken on four k-points that include Γ, after a search for lower electronic states, which also tries spin in the main method, and in the others if the gap is narrow. A gap is between the last filled and the first empty level there, a defect's included. The smooth cutoff is centred at 570 eV, or 510 eV in HSE06. The cell's edges are free and its angles held. The polar phase's long axis is a, its polar and spacer layers alternate along b, and its polar axis is c. Space groups are those of the pure oxides. The starting state was tested for a plateau by relaxing its atoms further, towards 0.001 eV/Å, and then its cell if they moved, and any fall of over 0.5 meV per formula unit was kept. The reversed states and any minimum on a route weren't tested so. The cations are in one fixed quasi-random arrangement. Coordinations are Hoppe's effective ones, with their weighted bond lengths. The dopants' and vacancies' sites aren't searched again in the reversed state, so it can differ in energy. Uniform reversal is a climbing elastic band on which the rows of anions along c are held in step, as is the ions' net shift along a and b. The atoms are otherwise free. A barrier is its top over the starting state. That top wasn't tested for a second unstable direction, so a lower way may lie beside it. The polarisation is half the charge that a reversal moves along c, by Berry phases. Those phases, and the images' and the reversed state's energies, are at (¼, ¼, ¼). The steepest slope is the field along c at which the band's own path would run downhill throughout. Nothing is relaxed in a field, so it only estimates the intrinsic coercive field. Real films switch by nuclei and moving walls, at lower fields. The free path holds no atoms, and its barrier depends on the cell's size. It was searched with PET-MAD, on which its way between the saddles rests. The other methods have only the saddle that is highest in the main one.", "known_errors": ["The checks against measurements give mean differences, for r²SCAN+rVV10 unless another method is named. Our marks were set beforehand. A value's is in brackets, and changes between compositions or stresses have to be within 50% of their size, with 80% going the right way.", "The polarisation by the tetragonal route, against spontaneous ones inferred from Y-doped HfO2 films: 12% off on 3 values (mark 20%). This met our marks.", "That polarisation, against √3 times the remanent one of (111) HfO2 films with Ce, Y or Zr: 2.1 times as large on 5 values (mark 20%); the changes are 46% off; 2 of 2 go the right way. This missed our marks. A remanent value counts only the part of a film that is polar and switches.", "The steepest slope of a uniform reversal's energy against its polarisation, on the route where it's least, against the coercive fields along c of (111) HfO2 films with Ce, Y or Zr: 7.7 times as large on 5 values (mark 50%). This missed our marks. Films switch by nuclei and moving walls.", "Barriers have no measured values. Other dopants weren't checked, nor the effects of vacancies or strain.", "VASP's r²SCAN+rVV10 differs by 4% on 22 barriers (of 74 meV per formula unit on average).", "In undoped crystals, on 24 barriers (of 106 meV per formula unit on average), the differences from the RPA are 5% for r²SCAN+rVV10, 7% for r²SCAN, 5% for PBEsol, 9% for LDA and 12% for HSE06.", "The free path is searched twice, the second time harder, and the lower sound one is kept. ", "Our DFT code warns that the Berry phases' mesh is coarse, but 2×2×4 k-points changed 15 polarisations by 0.3% at most.", "Another quasi-random arrangement of the dopants changed 48 uniform barriers by 11% on average, and 37 meV per formula unit at most."], "starting_state": {"r²SCAN+rVV10": {"a_b_c_A": [5.271, 5.063, 5.102], "volume_per_cation_site_A3": 34.04, "by_element": {"La": {"coordination": 6.6, "bond_A": 2.388, "bader_charge_e": 2.13}, "Hf": {"coordination": 6.6, "bond_A": 2.126, "bader_charge_e": 2.72}, "Zr": {"coordination": 6.6, "bond_A": 2.146, "bader_charge_e": 2.69}, "Ti": {"coordination": 5.7, "bond_A": 2.013, "bader_charge_e": 2.34}, "O": {"coordination": 3.3, "bond_A": 2.135, "bader_charge_e": -1.35}}, "mean_anion_shifts_from_fluorite_A": {"tetragonal_along_a": 0.346, "polar_along_c": 0.272, "antipolar_along_c": 0.271}}, "gap_eV": {"r²SCAN+rVV10": 3.39, "HSE06": 4.66}}, "uniform_reversal": {"by the tetragonal structure": {"motion": "The threefold oxygens go back through their fluorite sites, and the same layers end polar.", "barrier_meV_per_formula_unit": {"r²SCAN": 31.2, "PBEsol": 30.7, "HSE06": 27.3}, "polarisation_uC_per_cm2": {"r²SCAN+rVV10": 47.3, "r²SCAN": 45.3, "PBEsol": 47.7, "LDA": 49.6}, "steepest_slope_as_a_field_there_and_back_MV_per_cm": {"r²SCAN+rVV10": [11.5, 6.9], "r²SCAN": [10.9, 6.4], "PBEsol": [10.8, 6.4], "LDA": [11.5, 8.2]}, "reversed_state's_energy_meV_per_formula_unit": {"r²SCAN+rVV10": 9.6, "r²SCAN": 8.0, "PBEsol": 7.0, "LDA": 8.4}, "r²SCAN+rVV10": {"tetragonal_minimum": "yes", "anions'_mean_travel_against_the_cations_A": 0.521, "effective_charge_of_an_anion_over_that_travel_e": -1.96, "images": {"charge_switched_uC_per_cm2": [0.0, 6.5, 13.5, 22.3, 40.9, 50.2, 57.6, 65.7, 73.7, 81.7, 88.4, 94.6], "energy_meV_per_formula_unit": [0.0, 8.6, 25.0, 27.7, 14.3, 6.6, 13.9, 24.3, 30.0, 24.7, 15.0, 9.6], "largest_force_left_eV_per_A": 0.08}}, "top": {"r²SCAN+rVV10": {"a_b_c_A": [5.245, 5.099, 5.115], "volume_per_cation_site_A3": 34.2, "by_element": {"La": {"coordination": 7.1, "bond_A": 2.403, "bader_charge_e": 2.15}, "Hf": {"coordination": 6.3, "bond_A": 2.12, "bader_charge_e": 2.73}, "Zr": {"coordination": 6.4, "bond_A": 2.141, "bader_charge_e": 2.69}, "Ti": {"coordination": 5.0, "bond_A": 1.943, "bader_charge_e": 2.33}, "O": {"coordination": 3.2, "bond_A": 2.132, "bader_charge_e": -1.35}}, "mean_anion_shifts_from_fluorite_A": {"tetragonal_along_a": 0.293, "polar_along_c": 0.142, "antipolar_along_c": 0.131}}, "gap_eV": {"r²SCAN+rVV10": 3.53, "HSE06": 4.8}}}, "with the layers changing roles": {"motion": "The spacer layers turn polar as the polar ones turn into spacers. Halfway is the Pbcn structure, or the tetragonal one where the antipolar shift vanishes.", "barrier_meV_per_formula_unit": {"r²SCAN+rVV10": 37.8, "PBEsol": 34.9, "LDA": 32.5, "HSE06": 33.4}, "polarisation_uC_per_cm2": {"r²SCAN+rVV10": 48.2, "r²SCAN": 45.7, "PBEsol": 48.1, "LDA": 50.1}, "steepest_slope_as_a_field_there_and_back_MV_per_cm": {"r²SCAN+rVV10": [9.8, 9.3], "r²SCAN": [9.3, 9.9], "PBEsol": [9.2, 9.4], "LDA": [9.2, 8.7]}, "reversed_state's_energy_meV_per_formula_unit": {"r²SCAN+rVV10": 2.2, "r²SCAN": 1.0, "PBEsol": 2.3, "LDA": 4.7}, "antipolar_shift_near_halfway_A": {"r²SCAN+rVV10": 0.03, "r²SCAN": 0.03, "PBEsol": 0.02, "LDA": 0.02}, "r²SCAN+rVV10": {"anions'_mean_travel_against_the_cations_A": 0.531, "effective_charge_of_an_anion_over_that_travel_e": -1.96, "images": {"charge_switched_uC_per_cm2": [0.0, 3.7, 8.6, 13.8, 19.6, 29.2, 36.2, 68.2, 70.8, 76.6, 81.1, 86.5, 91.5, 96.3], "energy_meV_per_formula_unit": [0.0, 2.0, 9.0, 19.6, 30.4, 37.7, 36.2, 30.7, 37.5, 37.2, 32.6, 24.6, 14.0, 5.5, 2.2], "largest_force_left_eV_per_A": 0.07}}, "top": {"r²SCAN+rVV10": {"a_b_c_A": [5.243, 5.096, 5.102], "volume_per_cation_site_A3": 34.08, "by_element": {"La": {"coordination": 7.2, "bond_A": 2.396, "bader_charge_e": 2.14}, "Hf": {"coordination": 6.3, "bond_A": 2.124, "bader_charge_e": 2.73}, "Zr": {"coordination": 6.3, "bond_A": 2.141, "bader_charge_e": 2.69}, "Ti": {"coordination": 4.6, "bond_A": 1.938, "bader_charge_e": 2.33}, "O": {"coordination": 3.1, "bond_A": 2.133, "bader_charge_e": -1.35}}, "mean_anion_shifts_from_fluorite_A": {"tetragonal_along_a": 0.291, "polar_along_c": 0.104, "antipolar_along_c": 0.091}}, "gap_eV": {"r²SCAN+rVV10": 3.58, "HSE06": 4.82}}}, "across the cation planes": {"motion": "The threefold oxygens go on through a plane of cations, by the Pbcm structure. That moves charge the opposite way to the other two routes.", "barrier_meV_per_formula_unit": {"r²SCAN+rVV10": 130.6, "r²SCAN": 142.3, "PBEsol": 132.8, "LDA": 129.7, "HSE06": 159.6}, "polarisation_uC_per_cm2": {"r²SCAN+rVV10": 66.5, "r²SCAN": 68.1, "PBEsol": 66.6, "LDA": 66.6}, "steepest_slope_as_a_field_there_and_back_MV_per_cm": {"r²SCAN+rVV10": [14.5, 14.8], "r²SCAN": [15.3, 15.2], "PBEsol": [15.2, 15.0], "LDA": [15.3, 15.9]}, "reversed_state's_energy_meV_per_formula_unit": {"r²SCAN+rVV10": 6.4, "r²SCAN": 7.2, "PBEsol": 6.0, "LDA": 5.2}, "r²SCAN+rVV10": {"anions'_mean_travel_against_the_cations_A": 0.707, "effective_charge_of_an_anion_over_that_travel_e": -2.03, "images": {"charge_switched_uC_per_cm2": [0.0, 8.2, 18.7, 32.3, 48.3, 65.9, 84.3, 100.7, 113.9, 124.4, 133.0], "energy_meV_per_formula_unit": [0.0, 7.5, 33.3, 74.8, 114.3, 130.3, 115.0, 82.0, 44.2, 14.6, 6.4], "largest_force_left_eV_per_A": 0.06}}, "top": {"r²SCAN+rVV10": {"a_b_c_A": [5.293, 5.002, 5.03], "volume_per_cation_site_A3": 33.29, "by_element": {"La": {"coordination": 6.6, "bond_A": 2.41, "bader_charge_e": 2.13}, "Hf": {"coordination": 6.2, "bond_A": 2.114, "bader_charge_e": 2.71}, "Zr": {"coordination": 6.1, "bond_A": 2.131, "bader_charge_e": 2.67}, "Ti": {"coordination": 5.7, "bond_A": 1.986, "bader_charge_e": 2.34}, "O": {"coordination": 3.0, "bond_A": 2.112, "bader_charge_e": -1.34}}, "mean_anion_shifts_from_fluorite_A": {"tetragonal_along_a": 0.355, "polar_along_c": 0.614, "antipolar_along_c": 0.61}}, "gap_eV": {"r²SCAN+rVV10": 3.51, "HSE06": 4.65}}}}, "easiest_uniform_route": {"r²SCAN+rVV10": "by the tetragonal structure", "r²SCAN": "by the tetragonal structure", "PBEsol": "by the tetragonal structure", "HSE06": "by the tetragonal structure"}, "lowest_free_path_found": {"search": "PET-MAD relaxed 14 paths, towards 3 reversed states. The one that was kept, by its r²SCAN+rVV10 top, began as the route by the tetragonal structure, taken as a moving front. It has 3 high summits in PET-MAD, of which r²SCAN+rVV10 refined 1.", "barrier_meV_per_formula_unit": {"r²SCAN+rVV10": 22.7, "r²SCAN": 21.0, "PBEsol": 19.4, "LDA": 17.7, "HSE06": 16.5}, "r²SCAN+rVV10": {"barrier_eV_per_cell": 0.73, "barrier_over_the_lowest_uniform_one": 0.67, "rows_of_oxygen_at_the_top": {"under a fifth of the way": 3, "on their way": 5, "over four fifths of the way": 0}}, "top": {"r²SCAN+rVV10": {"a_b_c_A": [5.231, 5.094, 5.127], "volume_per_cation_site_A3": 34.15, "by_element": {"La": {"coordination": 7.3, "bond_A": 2.427, "bader_charge_e": 2.15}, "Hf": {"coordination": 6.4, "bond_A": 2.124, "bader_charge_e": 2.73}, "Zr": {"coordination": 6.5, "bond_A": 2.144, "bader_charge_e": 2.69}, "Ti": {"coordination": 5.3, "bond_A": 1.972, "bader_charge_e": 2.33}, "O": {"coordination": 3.2, "bond_A": 2.135, "bader_charge_e": -1.35}}, "mean_anion_shifts_from_fluorite_A": {"tetragonal_along_a": 0.29, "polar_along_c": 0.154, "antipolar_along_c": 0.145}}, "gap_eV": {"r²SCAN+rVV10": 3.44, "HSE06": 4.71}}}, "changes": {"from": "Hf0.5Zr0.5O2, stress-free", "the barrier to uniform reversal by the tetragonal structure, in meV per formula unit": {"r²SCAN+rVV10": -28.1, "r²SCAN": -29.9, "PBEsol": -28.5, "HSE06": -32.1, "methods_agree_on_the_sign": "yes"}, "the barrier to uniform reversal with the layers changing roles, in meV per formula unit": "Not compared, as the two cases' bands pass by different structures halfway.", "the barrier to uniform reversal across the cation planes, in meV per formula unit": {"r²SCAN+rVV10": -17.6, "r²SCAN": -19.5, "PBEsol": -19.6, "LDA": -18.6, "HSE06": -21.9, "methods_agree_on_the_sign": "yes"}, "the barrier on the lowest free path found, in meV per formula unit": {"methods_agree_on_the_sign": "yes", "note": "The two paths lead to different reversed states, by different routes, which the methods can rank differently."}, "the polarisation that reverses by the tetragonal structure, in μC/cm²": {"r²SCAN+rVV10": -6.5, "r²SCAN": -6.7, "PBEsol": -6.8, "LDA": -7.1, "methods_agree_on_the_sign": "yes"}, "the polarisation that reverses across the cation planes, in μC/cm²": {"r²SCAN+rVV10": -0.8, "r²SCAN": -0.4, "PBEsol": -0.4, "LDA": -0.1, "methods_agree_on_the_sign": "too close to tell"}}, "r²SCAN+rVV10_structure_at_the_top_by_the_tetragonal_structure": {"cell_A": [[10.491, 0.0, 0.0], [0.0, 10.197, 0.0], [0.0, 0.0, 10.23]], "fractional_positions": {"La": "0.0056 0.9990 0.0141; 0.4931 0.4974 0.4996", "Hf": "0.0038 0.0011 0.5075; 0.9845 0.2429 0.7561; 0.0071 0.5051 0.5089; 0.9976 0.7468 0.2579; 0.2374 0.2432 0.5253; 0.2490 0.7526 0.5110; 0.5104 0.2469 0.2513; 0.4894 0.2481 0.7660; 0.5198 0.5160 0.0021; 0.4921 0.7582 0.2590; 0.7392 0.0051 0.7557; 0.7615 0.2554 0.0081; 0.7631 0.2413 0.5056; 0.7633 0.7490 0.0003", "Zr": "0.9966 0.2506 0.2570; 0.0133 0.5018 0.0122; 0.9900 0.7418 0.7558; 0.2531 0.0106 0.2679; 0.2427 0.0026 0.7610; 0.2539 0.2444 0.0042; 0.2401 0.5110 0.7580; 0.2661 0.7474 0.0159; 0.5087 0.0050 0.0094; 0.5063 0.0124 0.5133; 0.4877 0.7495 0.7535; 0.7430 0.0042 0.2571; 0.7444 0.5085 0.2509; 0.7399 0.5087 0.7533; 0.7573 0.7451 0.5014", "Ti": "0.2352 0.5080 0.2722", "O": "0.1525 0.1363 0.1469; 0.1025 0.1433 0.3944; 0.1337 0.1223 0.6376; 0.1191 0.1528 0.8804; 0.1069 0.3853 0.1615; 0.1780 0.4065 0.4189; 0.0876 0.3777 0.6517; 0.1752 0.4017 0.9143; 0.1598 0.6209 0.1384; 0.1010 0.6381 0.3880; 0.1371 0.6277 0.6306; 0.1054 0.6336 0.8848; 0.1135 0.8722 0.1698; 0.1663 0.9065 0.4165; 0.0833 0.8803 0.6504; 0.1712 0.8798 0.8977; 0.3977 0.1381 0.1353; 0.3597 0.1530 0.3927; 0.3861 0.1234 0.6408; 0.3564 0.1098 0.8911; 0.3646 0.3921 0.2482; 0.3376 0.3660 0.6499; 0.4190 0.3540 0.9255; 0.4136 0.6380 0.1213; 0.3406 0.6363 0.3686; 0.3768 0.6319 0.6338; 0.3606 0.6127 0.8820; 0.3505 0.8821 0.1512; 0.4078 0.8773 0.4028; 0.3351 0.8678 0.6536; 0.4198 0.8559 0.9102; 0.6448 0.1381 0.1339; 0.6064 0.1286 0.3816; 0.6414 0.1399 0.6323; 0.6032 0.1405 0.8855; 0.5935 0.3922 0.1491; 0.6581 0.3712 0.3926; 0.5851 0.3934 0.6817; 0.6752 0.4041 0.9160; 0.6569 0.6297 0.1204; 0.6116 0.6414 0.3658; 0.6391 0.6404 0.6290; 0.6109 0.6445 0.8766; 0.5940 0.8932 0.1595; 0.6616 0.8925 0.4111; 0.5792 0.9030 0.6657; 0.6665 0.9018 0.9142; 0.8830 0.1326 0.1474; 0.8561 0.1068 0.3924; 0.8900 0.1120 0.6354; 0.8472 0.1265 0.8777; 0.8509 0.3749 0.1478; 0.9191 0.3542 0.4094; 0.8338 0.3571 0.6545; 0.9260 0.3541 0.9092; 0.9045 0.6217 0.1392; 0.8557 0.6041 0.3919; 0.8913 0.6108 0.6383; 0.8570 0.6062 0.8920; 0.8447 0.8634 0.1529; 0.9161 0.8536 0.4044; 0.8288 0.8609 0.6495; 0.9001 0.8503 0.8892"}}, "run_times": ["tighter r²SCAN+rVV10 relaxations of the phases in our DFT code, 12 runs (95 atoms): 51 to 227 s each on 8 vCPUs (AMD EPYC, Intel Xeon).", "one route's r²SCAN+rVV10 relaxations and elastic bands in our DFT code, with starts and steps from PET-MAD, 4 runs (95 atoms): 862 to 1,874 s each on 8 vCPUs (AMD EPYC, Intel Xeon).", "a search for paths with PET-MAD, and its r²SCAN+rVV10 saddles in our DFT code, 2 runs (95 atoms): 1,944 to 3,207 s each on 16 vCPUs (Intel Xeon).", "r²SCAN+rVV10 single points in our DFT code, with a search for lower electronic states and Bader charges (95 atoms): 1,460 s on 8 vCPUs (AMD EPYC).", "the phases, bands and saddle relaxed again in r²SCAN, in our DFT code, with steps from PET-MAD (95 atoms): 2,186 s on 8 vCPUs (AMD EPYC).", "tighter r²SCAN relaxations of the phases in our DFT code (95 atoms): 329 s on 8 vCPUs (Intel Xeon).", "r²SCAN single points in our DFT code, with a search for lower electronic states (95 atoms): 819 s on 8 vCPUs (Intel Xeon).", "the phases, bands and saddle relaxed again in PBEsol, in our DFT code, with steps from PET-MAD (95 atoms): 1,384 s on 8 vCPUs (AMD EPYC).", "tighter PBEsol relaxations of the phases in our DFT code (95 atoms): 209 s on 8 vCPUs (Intel Xeon).", "PBEsol single points in our DFT code, with a search for lower electronic states (95 atoms): 170 s on 8 vCPUs (AMD EPYC).", "the phases, bands and saddle relaxed again in LDA, in our DFT code, with steps from PET-MAD (95 atoms): 1,976 s on 8 vCPUs (AMD EPYC).", "tighter LDA relaxations of the phases in our DFT code (95 atoms): 345 s on 8 vCPUs (Intel Xeon).", "LDA single points in our DFT code, with a search for lower electronic states (95 atoms): 229 s on 8 vCPUs (AMD EPYC).", "HSE06 single points in our DFT code, with a search for lower electronic states (95 atoms): 2,488 s on 16 vCPUs (Intel Xeon).", "r²SCAN+rVV10 single points in our DFT code, with a search for lower electronic states and Berry phases (95 atoms): 2,645 s on 8 vCPUs (Intel Xeon).", "r²SCAN single points in our DFT code, with a search for lower electronic states and Berry phases (95 atoms): 2,584 s on 8 vCPUs (Intel Xeon).", "PBEsol single points in our DFT code, with a search for lower electronic states and Berry phases (95 atoms): 554 s on 8 vCPUs (AMD EPYC).", "LDA single points in our DFT code, with a search for lower electronic states and Berry phases (95 atoms): 958 s on 8 vCPUs (Intel Xeon).", "r²SCAN+rVV10 single points in our DFT code, with a search for lower electronic states, 2 runs (95 atoms): 334 to 349 s each on 8 vCPUs (Intel Xeon)."]}